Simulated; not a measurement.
{"material": "amorphous Al₀.₆Hf₀.₄O₁.₂₄N₀.₃₁ on SiGe₃", "family": "amorphous insulators on silicon, germanium and other cubic channels", "design": {"channel": "SiGe3", "host": "Al", "guest": "Hf", "share": 0.4, "nitrogen": 0.2}, "what": "one cell of amorphous Al₀.₆Hf₀.₄O₁.₂₄N₀.₃₁", "formula": "Al27Hf18N13O57", "method": "Quenched from the melt with the learned potential PET-MAD, which also gave the vibrations, and relaxed with its cell in r²SCAN (our DFT code). The gap with vibrations is from one snapshot, so its difference from the gap at rest is noisy. A gap is at Γ. It passes over one filled level for every 20 anions, and up to as many empty ones that are spread over fewer than ten atoms. The optical permittivity is from r²SCAN in VASP.", "check_against_measurements": {"summary": "This method failed its check, against internal photoemission from one group on 12 channels and photoemission from seven groups on silicon. Between channels, a change in the insulator's conduction edge over the channel's valence edge was 0.68 eV off (root mean square), where 0.5 was allowed and predicting no change gives 0.70. A change of insulator was 0.69 eV off for electrons, against 0.64, and 0.87 for holes, against 0.92. Without silica, both were about twice as far off as predicting no change. Against internal photoemission, the conduction edges of insulators other than silica lay 0.5 eV too low on silicon, on average, and 0.5 eV too high on germanium. Barriers for holes were 0.7 eV too high on average, and Al₂O₃'s and HfO₂'s on silicon 0.9 to 2.3 eV too high. Nine of the alloy channels weren't compared, SiGe among them. The channel's gap, which the barrier for electrons subtracts, is unchecked, as are the density, the permittivity and the bonds.", "properties": {}}, "caveats": ["By our own rule, a cell is partly crystallised if its cations' strongest Bragg peak is over half a perfect crystal's. Glassy ones have 0.15 to 0.4 of it, and some lie between.", "The hybrid's gaps of these glasses can miss those of real films by about 2 eV either way. Silica's is 9.9 eV against a measured 8.9 (Afanas'ev and Stesmans, 2000)."], "quench_ps": 14.7, "partly_crystallised": false, "density_g_cm3": 5.876, "optical_permittivity_zz": 3.636, "gap_ev": {"r2scan": 3.713, "hse06": 4.558, "dielectric_dependent_pbe0": 5.512, "dielectric_dependent_pbe0_with_vibrations": 5.138}, "cations": {"Al": {"anions_around": 4.296, "median_bond_angstrom": 1.804}, "Hf": {"anions_around": 6.056, "median_bond_angstrom": 2.115}}, "largest_force_left_ev_angstrom": 0.039, "structure_from_learned_potential": {"lattice_angstrom": [[11.254, 0.0, 0.0], [0.0, 11.254, 0.0], [0.0, 0.0, 11.254]], "sites_fractional": [["N", 0.826, 0.0932, 0.7756], ["Hf", 0.6065, 0.0158, 0.1444], ["Hf", 0.2366, 0.2547, 0.8279], ["O", 0.9923, 0.1198, 0.9909], ["O", 0.9546, 0.79, 0.6058], ["N", 0.2789, 0.5685, 0.6843], ["O", 0.2935, 0.662, 0.4748], ["Al", 0.6711, 0.4616, 0.316], ["O", 0.1949, 0.8319, 0.6316], ["O", 0.9791, 0.2945, 0.1848], ["N", 0.6683, 0.8674, 0.215], ["O", 0.7525, 0.357, 0.4032], ["O", 0.4143, 0.5729, 0.3015], ["O", 0.1803, 0.0399, 0.1987], ["O", 0.6092, 0.7235, 0.8425], ["Hf", 0.3519, 0.1818, 0.5892], ["Hf", 0.7137, 0.99, 0.8836], ["O", 0.2213, 0.2727, 0.0082], ["O", 0.8201, 0.6075, 0.7495], ["Hf", 0.1013, 0.3253, 0.3057], ["Al", 0.0549, 0.6387, 0.2883], ["Al", 0.0876, 0.0132, 0.0734], ["Hf", 0.3724, 0.2588, 0.1072], ["Hf", 0.3319, 0.6431, 0.1576], ["Al", 0.6223, 0.2674, 0.9176], ["O", 0.8852, 0.2874, 0.6212], ["Al", 0.4628, 0.0114, 0.8425], ["Al", 0.7129, 0.5842, 0.5309], ["Al", 0.1549, 0.5658, 0.785], ["O", 0.5541, 0.359, 0.2818], ["N", 0.4603, 0.239, 0.4558], ["O", 0.6432, 0.59, 0.3914], ["O", 0.749, 0.274, 0.0182], ["O", 0.031, 0.9702, 0.761], ["N", 0.3564, 0.8266, 0.1289], ["Al", 0.2978, 0.7158, 0.6257], ["O", 0.915, 0.6633, 0.2175], ["O", 0.1276, 0.5023, 0.3228], ["O", 0.0514, 0.5534, 0.6617], ["Hf", 0.0503, 0.2126, 0.5617], ["O", 0.7188, 0.9331, 0.5476], ["Al", 0.951, 0.0064, 0.3773], ["N", 0.0115, 0.5206, 0.0307], ["O", 0.0153, 0.8761, 0.0862], ["Al", 0.6411, 0.3245, 0.1339], ["N", 0.7706, 0.0109, 0.0488], ["N", 0.5184, 0.3311, 0.0257], ["O", 0.5767, 0.9426, 0.7387], ["Hf", 0.626, 0.2168, 0.3976], ["Al", 0.4364, 0.8163, 0.9913], ["Al", 0.7021, 0.4796, 0.765], ["Al", 0.5721, 0.7829, 0.7013], ["O", 0.7257, 0.4572, 0.1737], ["O", 0.7132, 0.4503, 0.6096], ["O", 0.6901, 0.186, 0.2158], ["Hf", 0.2158, 0.9477, 0.7927], ["O", 0.0061, 0.3703, 0.4647], ["Al", 0.4106, 0.4719, 0.6803], ["Al", 0.4628, 0.967, 0.417], ["O", 0.534, 0.506, 0.7777], ["O", 0.2745, 0.4957, 0.0807], ["O", 0.464, 0.493, 0.5304], ["Hf", 0.1616, 0.5227, 0.5139], ["N", 0.8493, 0.7249, 0.0066], ["O", 0.6462, 0.7026, 0.5919], ["Al", 0.6083, 0.0255, 0.6059], ["Al", 0.5541, 0.5872, 0.9112], ["O", 0.5353, 0.8288, 0.4117], ["O", 0.3297, 0.9787, 0.3463], ["O", 0.8668, 0.566, 0.5077], ["O", 0.0708, 0.68, 0.4393], ["O", 0.7935, 0.8521, 0.7941], ["Hf", 0.4765, 0.6634, 0.4528], ["O", 0.4413, 0.7601, 0.6231], ["Al", 0.7719, 0.7082, 0.8643], ["O", 0.0709, 0.1584, 0.3748], ["Hf", 0.3847, 0.3871, 0.3931], ["O", 0.599, 0.0375, 0.3658], ["O", 0.6992, 0.3239, 0.7938], ["Hf", 0.842, 0.8623, 0.1633], ["O", 0.582, 0.1252, 0.8652], ["O", 0.0865, 0.9249, 0.4065], ["O", 0.4551, 0.6554, 0.0069], ["Hf", 0.8764, 0.9448, 0.6576], ["N", 0.2372, 0.3543, 0.4991], ["Al", 0.9248, 0.6382, 0.6353], ["O", 0.1314, 0.6967, 0.8694], ["N", 0.0895, 0.2045, 0.7439], ["Al", 0.0865, 0.8134, 0.5156], ["O", 0.3637, 0.3226, 0.7134], ["Al", 0.6885, 0.8908, 0.3808], ["O", 0.9239, 0.0407, 0.2254], ["O", 0.8479, 0.8846, 0.3611], ["O", 0.1538, 0.6892, 0.1754], ["O", 0.5471, 0.9341, 0.9755], ["O", 0.9363, 0.0643, 0.5295], ["Al", 0.9861, 0.1082, 0.8304], ["Al", 0.1866, 0.0437, 0.3709], ["Hf", 0.8654, 0.1716, 0.1138], ["Al", 0.3262, 0.9748, 0.1814], ["O", 0.4585, 0.0262, 0.5602], ["Al", 0.8541, 0.4023, 0.5188], ["O", 0.21, 0.1002, 0.5281], ["N", 0.4316, 0.0935, 0.1387], ["Hf", 0.8451, 0.5563, 0.076], ["O", 0.2821, 0.3101, 0.2572], ["O", 0.3727, 0.8678, 0.8522], ["O", 0.6661, 0.1698, 0.5813], ["Hf", 0.0491, 0.7093, 0.0232], ["Al", 0.766, 0.2224, 0.6943], ["O", 0.7059, 0.5375, 0.928], ["N", 0.3318, 0.0925, 0.7731], ["Al", 0.1511, 0.4341, 0.0123], ["O", 0.1844, 0.9897, 0.9545], ["O", 0.1705, 0.4297, 0.8569]]}, "structure_after_r2scan": {"lattice_angstrom": [[11.275, -0.053, -0.261], [-0.053, 11.162, -0.15], [-0.261, -0.15, 11.314]], "sites_fractional": [["N", 0.8265, 0.0934, 0.7749], ["Hf", 0.6047, 0.0121, 0.1403], ["Hf", 0.245, 0.2572, 0.8283], ["O", 0.9892, 0.1191, 0.9929], ["O", 0.9526, 0.787, 0.6055], ["N", 0.281, 0.574, 0.6891], ["O", 0.2911, 0.6605, 0.4794], ["Al", 0.6675, 0.4597, 0.3133], ["O", 0.1924, 0.8342, 0.6326], ["O", 0.9767, 0.2922, 0.1903], ["N", 0.6691, 0.8639, 0.2108], ["O", 0.7486, 0.3557, 0.4034], ["O", 0.4099, 0.5786, 0.3022], ["O", 0.1774, 0.0459, 0.1987], ["O", 0.6142, 0.7274, 0.8439], ["Hf", 0.3567, 0.1851, 0.5869], ["Hf", 0.7163, 0.9922, 0.8803], ["O", 0.228, 0.275, 0.0063], ["O", 0.8216, 0.6061, 0.7523], ["Hf", 0.1035, 0.3205, 0.3112], ["Al", 0.0597, 0.6371, 0.2887], ["Al", 0.092, 0.0152, 0.0653], ["Hf", 0.3795, 0.2653, 0.1127], ["Hf", 0.3353, 0.6505, 0.1556], ["Al", 0.6244, 0.2691, 0.914], ["O", 0.8896, 0.286, 0.6241], ["Al", 0.4652, 0.0117, 0.8367], ["Al", 0.7072, 0.575, 0.5344], ["Al", 0.159, 0.5675, 0.7864], ["O", 0.5478, 0.3552, 0.273], ["N", 0.4602, 0.2435, 0.4534], ["O", 0.6359, 0.5845, 0.3944], ["O", 0.7498, 0.2719, 0.0202], ["O", 0.0256, 0.965, 0.7657], ["N", 0.3515, 0.8342, 0.1196], ["Al", 0.2996, 0.7215, 0.6297], ["O", 0.9194, 0.664, 0.2184], ["O", 0.1233, 0.4985, 0.3244], ["O", 0.0527, 0.5543, 0.6624], ["Hf", 0.0492, 0.2088, 0.5635], ["O", 0.715, 0.9297, 0.5474], ["Al", 0.9495, 0.0045, 0.3817], ["N", 0.0125, 0.5158, 0.034], ["O", 0.0171, 0.8805, 0.0848], ["Al", 0.643, 0.32, 0.1315], ["N", 0.7678, 0.0046, 0.0494], ["N", 0.5187, 0.3257, 0.0194], ["O", 0.5782, 0.9423, 0.736], ["Hf", 0.6212, 0.2154, 0.3951], ["Al", 0.427, 0.821, 0.9835], ["Al", 0.702, 0.4792, 0.7665], ["Al", 0.5772, 0.7827, 0.702], ["O", 0.7249, 0.4574, 0.1755], ["O", 0.7126, 0.4427, 0.6126], ["O", 0.6904, 0.1841, 0.214], ["Hf", 0.213, 0.9627, 0.7851], ["O", 0.0058, 0.3681, 0.4692], ["Al", 0.4102, 0.4764, 0.6805], ["Al", 0.4635, 0.966, 0.4126], ["O", 0.537, 0.5084, 0.7776], ["O", 0.278, 0.5026, 0.0758], ["O", 0.4628, 0.4968, 0.535], ["Hf", 0.1601, 0.5241, 0.5164], ["N", 0.8549, 0.722, 0.0093], ["O", 0.642, 0.696, 0.5939], ["Al", 0.6098, 0.0259, 0.6063], ["Al", 0.5579, 0.5943, 0.9113], ["O", 0.5343, 0.8268, 0.4062], ["O", 0.327, 0.9773, 0.3438], ["O", 0.8607, 0.5623, 0.5128], ["O", 0.0676, 0.6762, 0.4412], ["O", 0.7937, 0.8506, 0.7922], ["Hf", 0.4749, 0.6651, 0.4585], ["O", 0.4429, 0.7663, 0.6222], ["Al", 0.7761, 0.7088, 0.8662], ["O", 0.0665, 0.1528, 0.3795], ["Hf", 0.3812, 0.3907, 0.3936], ["O", 0.5978, 0.0351, 0.3622], ["O", 0.7049, 0.3245, 0.797], ["Hf", 0.8425, 0.8603, 0.1647], ["O", 0.587, 0.1253, 0.8581], ["O", 0.0843, 0.9205, 0.4061], ["O", 0.4564, 0.6618, 0.0015], ["Hf", 0.8731, 0.9402, 0.6574], ["N", 0.2387, 0.3544, 0.4946], ["Al", 0.924, 0.636, 0.6405], ["O", 0.1292, 0.6921, 0.8778], ["N", 0.0979, 0.1911, 0.7456], ["Al", 0.0804, 0.8125, 0.5166], ["O", 0.364, 0.3278, 0.7125], ["Al", 0.6871, 0.8879, 0.3774], ["O", 0.9149, 0.0383, 0.2325], ["O", 0.8458, 0.8817, 0.3661], ["O", 0.1585, 0.6898, 0.1828], ["O", 0.5407, 0.9386, 0.9706], ["O", 0.938, 0.0596, 0.5342], ["Al", 0.9878, 0.1071, 0.833], ["Al", 0.1843, 0.0387, 0.3705], ["Hf", 0.8641, 0.1664, 0.1168], ["Al", 0.3232, 0.9822, 0.18], ["O", 0.4612, 0.0291, 0.5552], ["Al", 0.8555, 0.3987, 0.5206], ["O", 0.213, 0.0982, 0.5291], ["N", 0.4316, 0.0989, 0.1442], ["Hf", 0.8482, 0.5512, 0.0779], ["O", 0.2767, 0.3135, 0.2546], ["O", 0.365, 0.8704, 0.8422], ["O", 0.6682, 0.1697, 0.5786], ["Hf", 0.0501, 0.7095, 0.0274], ["Al", 0.7691, 0.2254, 0.6944], ["O", 0.708, 0.5392, 0.9296], ["N", 0.3406, 0.0992, 0.7695], ["Al", 0.1531, 0.4338, 0.0087], ["O", 0.1878, 0.003, 0.9493], ["O", 0.1704, 0.4294, 0.854]]}, "run_times": ["r²SCAN and HSE06 on the channel's crystal in our DFT code (8 atoms): 227 s on 16 vCPUs (AMD EPYC).", "melt, quench and vibrations of the glass with PET-MAD, 6 runs (115 atoms): 997 to 3,422 s each on 4 vCPUs (AMD EPYC, Intel Xeon).", "r²SCAN relaxation of the glass in our DFT code, 6 runs (115 atoms): 173 to 514 s each on 16 vCPUs (AMD EPYC, Intel Xeon).", "levels of the glass in our DFT code, once with HSE06 and twice with dielectric-dependent PBE0, 6 runs (115 atoms): 279 to 672 s each on 16 vCPUs (AMD EPYC, Intel Xeon).", "melt and quench of the insulator on the channel with PET-MAD, 10 runs (242 atoms): 697 to 1,154 s each on 16 vCPUs (AMD EPYC, Intel Xeon).", "r²SCAN relaxation of the stack in our DFT code, 10 runs (242 atoms): 230 to 758 s each on 16 vCPUs (AMD EPYC, Intel Xeon)."]}